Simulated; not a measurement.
{"formula": "WMo2Te2Se4", "space_group": "P3m1", "property": "Raman spectrum", "method": {"name": "harmonic modes at Γ, from force constants by displacements in r²SCAN+rVV10, and Born charges and Raman tensors by perturbation theory in r²SCAN, with Placzek's formula for a powder's areas at 532 nm and 300 K, off resonance", "program": "The DFT code, with our own scripts for the modes, their symmetries and their areas", "known_error": "In our tests on 40 insulators, half of 110 measured Raman lines were met within 1.4%, and nine in ten within 7%."}, "notes": ["Strongest means of largest area. Widths aren't calculated, and a narrow line may stand taller.", "Only a few kinds of bond are examined in naming a mode's motion, so it may also stretch others.", "Polar modes are given at their transverse frequencies, with only the Raman area that is scattered within about 15 cm⁻¹ of those. Their longitudinal and oblique waves scatter at other frequencies, and are left out of the lines, the total and the shares.", "Stability away from Γ wasn't calculated.", "The values leave out spin–orbit coupling.", "The remaining notes are on the crystal's structure and ground state.", "Without spin–orbit coupling, a narrow gap in r²SCAN+rVV10 of a compound of Sb, Te, Hg or Tl can be too wide as well as too narrow."], "caution": "Some of these results are doubtful; see the notes after them.", "structure": {"cell": {"a": 3.375, "c": 20.874}, "sites": [["W", "1a", 0, 0, 0], ["Mo", "1a", 0, 0, 0.3411], ["Mo", "1b", "1/3", "2/3", 0.67], ["Te", "1a", 0, 0, 0.5809], ["Te", "1a", 0, 0, 0.759], ["Se", "1b", "1/3", "2/3", 0.0785], ["Se", "1b", "1/3", "2/3", 0.2628], ["Se", "1b", "1/3", "2/3", 0.4194], ["Se", "1b", "1/3", "2/3", 0.9214]], "relaxed_in": "r²SCAN+rVV10", "starting_structure": "a calculated one from the Alexandria database"}, "values": {"lines_allowed_by_symmetry": 16, "strongest_line_cm-1": null, "strongest_line_percent_of_area": null, "strongest_line_efficiency_1e-9_per_cm_per_sr": null, "total_efficiency_1e-9_per_cm_per_sr": null, "lines": [{"frequency_cm-1": 6, "symmetry": "E", "area_percent_of_strongest": null, "kinetic_energy_and_motion": "Se 54%, W 26%, Mo 19%"}, {"frequency_cm-1": 20, "symmetry": "E", "area_percent_of_strongest": null, "kinetic_energy_and_motion": "Te 45%, Mo 25%, Se 21%"}, {"frequency_cm-1": 30, "symmetry": "A1", "area_percent_of_strongest": null, "kinetic_energy_and_motion": "Se 41%, W 35%"}, {"frequency_cm-1": 34, "symmetry": "A1", "area_percent_of_strongest": null, "kinetic_energy_and_motion": "Se 33%, Te 33%, Mo 33%"}, {"frequency_cm-1": 120, "symmetry": "E", "area_percent_of_strongest": null, "kinetic_energy_and_motion": "Te 100%"}, {"frequency_cm-1": 165, "symmetry": "E", "area_percent_of_strongest": null, "kinetic_energy_and_motion": "Se 100%"}, {"frequency_cm-1": 171, "symmetry": "E", "area_percent_of_strongest": null, "kinetic_energy_and_motion": "Se 100%; stretches W–Se"}, {"frequency_cm-1": 177, "symmetry": "A1", "area_percent_of_strongest": null, "kinetic_energy_and_motion": "Te 100%"}, {"frequency_cm-1": 241, "symmetry": "E", "area_percent_of_strongest": null, "kinetic_energy_and_motion": "Se 53%, W 46%; stretches W–Se"}, {"frequency_cm-1": 242, "symmetry": "E", "area_percent_of_strongest": null, "kinetic_energy_and_motion": "Mo 72%, Te 27%"}, {"frequency_cm-1": 243, "symmetry": "A1", "area_percent_of_strongest": null, "kinetic_energy_and_motion": "Se 100%; stretches Mo–Se"}, {"frequency_cm-1": 250, "symmetry": "A1", "area_percent_of_strongest": null, "kinetic_energy_and_motion": "Se 100%; stretches W–Se"}, {"frequency_cm-1": 279, "symmetry": "E", "area_percent_of_strongest": null, "kinetic_energy_and_motion": "Mo 62%, Se 38%; stretches Mo–Se"}, {"frequency_cm-1": 296, "symmetry": "A1", "area_percent_of_strongest": null, "kinetic_energy_and_motion": "Mo 72%, Te 27%"}, {"frequency_cm-1": 301, "symmetry": "A1", "area_percent_of_strongest": null, "kinetic_energy_and_motion": "Se 53%, W 45%; stretches W–Se"}, {"frequency_cm-1": 347, "symmetry": "A1", "area_percent_of_strongest": null, "kinetic_energy_and_motion": "Mo 62%, Se 38%; stretches Mo–Se"}], "optical_modes_by_where_symmetry_allows_them": {"Raman and infrared": "8A1 + 8E"}, "mean_electronic_permittivity": 13.12}, "ground_state": {"method": "r²SCAN+rVV10", "program": "dft", "energy_above_hull_meV_per_atom": 39, "magnetic_order": "none"}, "notes_on_the_results": {"notes": ["In r²SCAN+rVV10 the least direct gap is only 0.69 eV, under our limit of 0.7 eV, below which a response of third order depends strongly on the gap, and may not be converged. So the lines' areas are unsettled, and nothing that rests on them counts as a value.", "Its lines under 50 cm⁻¹ aren't counted among the strongest, in the shares or in the efficiencies. They lie close to the laser's own line, and their areas go nearly as the inverse square of an unsure frequency. As calculated, and in percent of the strongest line above 50 cm⁻¹, those areas are 16 at 6, 4 at 20, 4 at 30 and 1 at 34 cm⁻¹.", "By the unsettled areas, the line of largest area above 50 cm⁻¹, at 177 cm⁻¹ and of symmetry A1, has an efficiency of 8404 × 10⁻⁹ per cm and steradian, and 77% of the area of all the transverse lines above 50 cm⁻¹. Together, they have 10985 × 10⁻⁹ per cm and steradian.", "In the vibration at 177 cm⁻¹, with the largest move of an atom taken as 0.1 Å, the first-order changes of length include +0.07 Å for Mo–Te (2.69 Å long).", "For the three strongest lines above 50 cm⁻¹ by the unsettled areas, the sites with at least 15% of the kinetic energy are: Te1 (50%) and Te2 (50%) in the A1 line at 177 cm⁻¹; Se4 (50%) and Se1 (49%) in the A1 line at 250 cm⁻¹; Se3 (50%) and Se2 (49%) in the A1 line at 243 cm⁻¹. An element's sites are numbered in the structure's order.", "With a least direct gap of only 0.69 eV in r²SCAN+rVV10, the Raman strengths are rough, and in our test a gap of 1.2 eV gave ZnO the wrong strongest line. They grow fast as a gap narrows, so any error in the gap shows in them, and a laser of 2.33 eV that is near the real gap, or above it, gives other strengths, by resonance.", "The lowest frequency is too near zero to tell whether the crystal would distort, since for such a vibration a real one under 20 cm⁻¹ can't be told from an imaginary one.", "The remaining notes are on the crystal's structure and ground state.", "In a separate calculation of its elastic constants at 0 K, a strain lowered the structure's energy, so it came out mechanically unstable. These values are for it undistorted."]}, "run_times": {"this_property": ["r²SCAN+rVV10 finite-difference Γ-point phonons with their ground state (9 atoms, 242 k-points): 3.9 min on 16 vCPUs (Intel Xeon).", "r²SCAN DFPT permittivity and Born charges with their ground state (9 atoms, 242 k-points, further k-points of its own for the field's response): 35 s on 16 vCPUs (AMD EPYC).", "r²SCAN DFPT Raman tensors and χ⁽²⁾ with their ground state (9 atoms, 98 k-points, 588-point k-mesh for the density and further k-points of its own for the field's response): 41 min on 16 vCPUs (Intel Xeon).", "Together these used 12 vCPU-hours."]}}